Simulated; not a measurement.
{"formula": "HfRh3", "space_group": "Pm-3m", "property": "shifts of the vibrations at Γ with pressure", "method": {"name": "harmonic modes at Γ, from force constants by perturbation theory in r²SCAN, in cells with 2% less and more volume, with the shape and atoms relaxed", "program": "The DFT code, with our own scripts for the modes and their slopes", "known_error": "In our only test on a metal, Sb, the slope was nearly twice the measured one, while in 14 insulators without moments, half of 62 measured slopes, all under 10 cm⁻¹ per GPa, were met within 0.4."}, "notes": ["A Grüneisen parameter is −d ln ν/d ln V, and a slope is that times the frequency over the bulk modulus, both at zero pressure and 0 K.", "In our tests, two codes' Grüneisen parameters differed by up to 0.15 for lines above 170 cm⁻¹, and mostly by up to 0.4 for those from 90 to 150, and none under 90 was compared. For a line near 90 cm⁻¹ that pressure softens fast, they were −5.9 and −4.4.", "In our tests on 20 non-magnetic metals in r²SCAN, 1.5 times the k-points along each axis changed the highest line's Grüneisen parameter by 3% or less in 18, and by 10 and 14% in the other two.", "The k-points can move a metal's low modes far: in our tests a denser mesh raised one by half in one metal, and made a large imaginary one real in another.", "The values leave out spin–orbit coupling."], "caution": "Some of these results are doubtful; see the notes after them.", "structure": {"cell": {"a": 3.916}, "sites": [["Hf", "1a", 0, 0, 0], ["Rh", "3c", 0, 0.5, 0.5]], "relaxed_in": "r²SCAN", "starting_structure": "a measured one from the Crystallography Open Database"}, "values": {"highest_mode_slope_cm-1_per_GPa": 2.3, "highest_mode_gruneisen_parameter": 2.66, "least_gruneisen_parameter_of_modes_from_50_cm-1": 2.19, "modes": [{"frequency_cm-1": 131, "symmetry": "T1u", "allowed_in": "infrared", "gruneisen_parameter": 2.5, "slope_cm-1_per_GPa": 1.4, "kinetic_energy_and_motion": "Hf 55%, Rh 45%"}, {"frequency_cm-1": 175, "symmetry": "T2u", "allowed_in": "neither Raman nor infrared", "gruneisen_parameter": 2.19, "slope_cm-1_per_GPa": 1.6, "kinetic_energy_and_motion": "Rh 100%"}, {"frequency_cm-1": 206, "symmetry": "T1u", "allowed_in": "infrared", "gruneisen_parameter": 2.66, "slope_cm-1_per_GPa": 2.3, "kinetic_energy_and_motion": "Rh 91%"}], "bulk_modulus_GPa": 239}, "ground_state": {"method": "r²SCAN", "program": "dft", "energy_above_hull_meV_per_atom": 0, "magnetic_order": "none"}, "notes_on_the_results": {"notes": ["If it's really a metal, free electrons largely hide the infrared lines.", "A separate calculation of its harmonic spectrum, by frozen waves, found no imaginary mode at its own wavevectors."]}, "run_times": {"this_property": ["r²SCAN relaxation in a fixed cell, 3 runs (4 atoms, 3,456 k-points, 1 step): 10 to 14 s each on 4 vCPUs (AMD EPYC), summing to 35 s.", "r²SCAN DFPT Γ-point phonons with their ground state, 3 runs (4 atoms, 3,456 k-points): 3.2 to 3.6 min each on 16 vCPUs (AMD EPYC), summing to 10 min.", "Together these used 2.8 vCPU-hours."]}}